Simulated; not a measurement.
{"formula": "YMn2PN", "space_group": "Cmcm", "property": "relaxed structure and formation energy", "method": {"name": "r²SCAN", "program": "dft", "known_error": "On magnetic metals in our tests, it missed measured formation enthalpies by 0.08 eV per atom and volumes by 2% on average. Its competing phases and elements may have used any of our builds. Put on one zero, their energies agreed within 0.13 meV per atom in nine of ten, but about one magnetic run in fifty ended in another state."}, "notes": ["A learned potential took the relaxation's first steps, and DFT finished it. No distortion of lower symmetry was looked for, except any that an order of spins or orbitals brings, so the crystal may be unstable against one.", "The hull is built from a list of measured and predicted phases of these elements, in the same method. Most of those were relaxed by a learned potential and then loosely by DFT, which in a few left the potential's cell as it was.", "In our tests the cohesive energies of 22 transition metals missed by 0.4 eV per atom on average, and a compound carries its elements' errors in proportion.", "The states at the Fermi level are averaged over about 0.1 eV.", "Our list of phases has no other structure of this formula, so none was compared.", "r²SCAN can give a metal moments that are too large, or that the real one lacks, and can choose the wrong order."], "structure": {"cell": {"a": 3.556, "b": 11.202, "c": 6.991}, "sites": [["Y", "4c", 0, 0.4617, 0.25], ["Mn", "8f", 0, 0.1651, 0.0558], ["P", "4c", 0, 0.739, 0.25], ["N", "4a", 0, 0, 0]], "relaxed_in": "r²SCAN", "before_relaxation": {"source": "a calculated one, made by putting other elements into a structure from the Materials Project or the Crystallography Open Database and relaxing it with the learned potential PET-OMat", "space_group": "Cmcm", "cell": {"a": 3.56, "b": 10.465, "c": 6.848}, "sites": [["Y", "4c", 0, 0.4573, 0.25], ["Mn", "8f", 0, 0.1693, 0.0557], ["P", "4c", 0, 0.7331, 0.25], ["N", "4a", 0, 0, 0]]}}, "values": {"formation_energy_eV_per_atom": -1.121, "energy_above_hull_meV_per_atom": 0, "cohesive_energy_eV_per_atom": 4.87, "band_gap_eV": 0.0, "states_at_fermi_level_per_eV_per_atom": 0.42, "unenhanced_sommerfeld_coefficient_mJ_per_K2_per_mol_of_atoms": 0.99, "density_g_per_cm3": 5.81, "volume_Å3_per_atom": 13.92, "magnetic_order": "antiferromagnetic", "kind_of_order_is_decided_in_this_method": true, "net_moment_μB_per_formula_unit": 0.0, "dimensions_of_bonding": 3, "is_polar": false, "nearest_neighbours_Å": {"Mn–N": 1.89, "Mn–P": 2.39, "Y–N": 2.53}, "neighbours": {"Y": "4 N at 2.53 Å, 3 P (2 at 3.06 and 1 at 3.11 Å), 8 Mn (4 at 3.12 and 4 at 3.19 Å) and 4 Y (2 at 3.56 and 2 at 3.60 Å) [2 more Mn at 3.59 Å]", "Mn": "1 N at 1.89 Å, 3 P at 2.39 Å, 3 Mn at 2.72 Å and 4 Y (2 at 3.12 and 2 at 3.19 Å) [MnNP₃ tetrahedron, angles 96 to 117°]", "P": "6 Mn at 2.39 Å and 3 Y (2 at 3.06 and 1 at 3.11 Å)", "N": "2 Mn at 1.89 Å (180° apart) and 4 Y at 2.53 Å"}, "lowest_mixture_of_other_formulas": [{"formula": "Mn2P", "space_group": "Pnma", "share_of_atoms": 0.6, "formation_energy_eV_per_atom": -0.553, "structure_is_by_analogy": true}, {"formula": "YN", "space_group": "Fm-3m", "share_of_atoms": 0.4, "formation_energy_eV_per_atom": -1.959, "structure_is_from": "the Materials Project"}], "energy_above_that_mixture_meV_per_atom": -5}, "notes_on_the_results": {"notes": ["Through its 3 P and 4 N, Y shares faces with 2 Y, edges with 2 Y and 10 Mn, and corners with 8 Y and 6 Mn. Through its 3 P and 1 N, Mn shares edges with 5 Y and 3 Mn, and corners with 3 Y and 10 Mn (Mn–P/N–Mn 96 to 180°).", "The formation energy is relative to hcp Y (ferromagnetic in r²SCAN, unlike the real metal; the moments lower that metal by about 40 meV per Y atom), antiferromagnetic δ-Mn (lower in r²SCAN than its usual form), black P (measured enthalpies usually start from red P or else from white P, which lies higher) and N₂ molecules.", "The Mn₂P in the mixture lies 18 meV per atom below a measured form, which is in space group P-62m (COD 1539073)."]}, "run_times": {"relaxation_and_ground_state": ["r²SCAN single point (10 atoms, 80 k-points, spin-polarised): 13 s on 4 vCPUs (AMD EPYC).", "r²SCAN relaxation, 2 runs (10 atoms, spin-polarised): 15 s (288 k-points, 4 steps) and 20 s (324 k-points, 8 steps) on 16 vCPUs (AMD EPYC).", "r²SCAN single point, 4 runs (10 atoms, light settings): from 15 s (400 k-points) to 31 s (288 k-points, spin-polarised) on 4 vCPUs (AMD EPYC), summing to 1.7 min.", "r²SCAN single point, 17 runs (spin-polarised): from 8 s (10 atoms, 288 k-points, light settings) to 34 s (20 atoms, 300 k-points) on 16 vCPUs (AMD EPYC), summing to 4.7 min.", "r²SCAN relaxation, 2 runs (spin-polarised, 7 steps): 23 s (10 atoms, 288 k-points) and 38 s (20 atoms, 162 k-points) on 16 vCPUs (AMD EPYC).", "r²SCAN single point with band energies (20 atoms, 300 k-points, bands at 165 k-points, spin-polarised): 47 s on 16 vCPUs (AMD EPYC).", "Together these used 2.0 vCPU-hours."]}}